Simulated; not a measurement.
{"formula": "NbPCl10", "space_group": "P-1", "property": "band gap", "method": {"name": "HSE06, without phonons or spin–orbit coupling, but for the values that name the coupling", "program": "dft", "known_error": ""}, "notes": ["Coordinates of k are in the reciprocal axes of the conventional cell."], "values": {"band_gap_eV": 3.37, "gap_type": "direct", "valence_top_at": "zone-boundary point k = (0.5, 0, 0)", "conduction_bottom_at": "zone-boundary point k = (0.5, 0, 0)", "least_direct_gap_eV": 3.37, "band_gap_with_spin_orbit_eV": 3.36}, "structure": {"cell": {"a": 6.773, "b": 7.131, "c": 13.283, "alpha": 89.93, "beta": 87.75, "gamma": 105.63}, "sites": [["Nb", "1a", 0, 0, 0], ["Nb", "1b", 0, 0, 0.5], ["P", "2i", 0.3729, 0.5909, 0.24], ["Cl", "2i", 0.0893, 0.0069, 0.3269], ["Cl", "2i", 0.1204, 0.2797, 0.8947], ["Cl", "2i", 0.1063, 0.5209, 0.3111], ["Cl", "2i", 0.1353, 0.8115, 0.8834], ["Cl", "2i", 0.2449, 0.3034, 0.5198], ["Cl", "2i", 0.2509, 0.8335, 0.5357], ["Cl", "2i", 0.3152, 0.0808, 0.0806], ["Cl", "2i", 0.336, 0.5846, 0.0954], ["Cl", "2i", 0.4729, 0.1509, 0.7203], ["Cl", "2i", 0.4764, 0.5954, 0.7233]], "relaxed_in": "r²SCAN+rVV10", "starting_structure": "a measured one from the Crystallography Open Database"}, "ground_state": {"method": "r²SCAN+rVV10", "program": "dft", "energy_above_hull_meV_per_atom": 0, "band_gap_eV": 2.54, "magnetic_order": "none"}, "notes_on_the_results": {"notes": ["The gap with spin–orbit coupling is HSE06's, less the 0.01 eV that the coupling takes from the gap in r²SCAN on this structure.", "The remaining notes are on the crystal's structure and ground state.", "Its volume ends 7% smaller than in the measured structure from which it began. The calculation leaves out thermal and zero-point expansion."]}, "run_times": {"this_property": ["HSE06 single point with band energies (24 atoms, 18 k-points, bands at 7 k-points): 28 s on 32 vCPUs (AMD EPYC).", "r²SCAN single point (24 atoms, 18 k-points): 13 s on 4 vCPUs (AMD EPYC).", "r²SCAN single point (24 atoms, 72 k-points): 15 s on 16 vCPUs (AMD EPYC).", "r²SCAN single point with band energies, 3 runs (24 atoms, 18 k-points): from 14 s (bands at 89 k-points) to 17 s (bands at 48 k-points) on 16 vCPUs (AMD EPYC), summing to 46 s.", "r²SCAN+SOC single point with band energies (24 atoms, 18 k-points, with a search for the band edges over many further k-points): 24 s on 16 vCPUs (AMD EPYC).", "Together these used 38 vCPU-minutes.", "Of these, the runs added for a study of the band edges with spin–orbit coupling (methods run: r²SCAN, r²SCAN+SOC) used 24 vCPU-minutes.", "A calculation may also rest on runs that weren't added for it."]}}